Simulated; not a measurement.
{"formula": "Sb2OSe2", "space_group": "Cmc2_1", "property": "refractive index and optical absorption", "method": {"name": "r²SCAN by independent particles, moved to HSE06's gap, without excitons, local fields, phonons or spin–orbit coupling", "program": "dft", "known_error": "In our tests on 54 crystals with direct gaps over 1.2 eV, it missed the refractive index measured below the gap by 3% on average, while Abbe numbers were about a quarter too high, and absorption near the edge was often only half the measured."}, "notes": ["If p, d or f levels of Sb form a band edge, spin–orbit coupling mixes them, which can shrink the spread between polarisations.", "Coordinates of k are in the reciprocal axes of the conventional cell.", "The remaining notes are on the crystal's structure and ground state.", "With spin–orbit coupling a gap in r²SCAN is usually too narrow, so it needn't be nearer the real one than the gap without."], "caution": "Some of these results are doubtful; see the notes after them.", "structure": {"cell": {"a": 3.923, "b": 15.444, "c": 7.897}, "sites": [["Sb", "4a", 0, 0.0643, 0], ["Sb", "4a", 0, 0.3331, 0.1707], ["O", "4a", 0, 0.1065, 0.7554], ["Se", "4a", 0, 0.2879, 0.516], ["Se", "4a", 0, 0.4541, 0.892]], "relaxed_in": "r²SCAN", "starting_structure": "a calculated one from the Alexandria database"}, "values": {"refractive_index_at_long_wavelengths": 3.84, "electronic_permittivity": 14.7, "refractive_index_at_589_nm": 4.69, "refractive_index_at_589_nm_by_polarisation": {"along a": 4.9, "along b": 4.81, "along c": 4.36}, "birefringence_at_long_wavelengths": 0.486, "birefringence_at_589_nm": 0.54, "abbe_number": null, "onset_of_direct_absorption_at_1_per_μm_eV": 1.13, "onset_above_band_gap_eV": 0.29, "onset_of_direct_absorption_at_10_per_μm_eV": 1.63, "direct_absorption_at_589_nm_per_μm": 36, "efficiency_of_an_ideal_solar_cell_0.5_μm_thick_by_direct_absorption_percent": 21.7}, "ground_state": {"method": "r²SCAN", "program": "dft", "energy_above_hull_meV_per_atom": 125, "magnetic_order": "none"}, "notes_on_the_results": {"notes": ["Every transition is moved up by 0.23 eV, which makes the least direct gap 1.11 eV, as in HSE06. The band gap in HSE06 is 0.84 eV, and without phonons nothing is absorbed between the two.", "The transition across r²SCAN's least direct gap, at a point near k = (0, 0.5, 0), is allowed: its Kane energy 2|p|²/m is 1.79 eV, as a mean over polarisations (0.00 along a, 1.5 along b and 3.9 along c).", "Some polarisation reaches 1 per μm at 1.11 eV, and at 1.38 eV all of them do, a spread of 0.28 eV. By axis, it is first reached at 1.38 eV along a, 1.14 eV along b and 1.11 eV along c.", "Up to 8 eV, the mean ε₂, smoothed by 0.1 eV, has peaks of 19 at 2.8 eV and 19 at 3.8 eV.", "Light of 589 nm lies above the direct gap, so the index there is the real part of a complex one, which we haven't tested and which can change fast with the wavelength. The mean index doesn't rise from 656 nm to 486, where it is 4.88 and 4.43, so it has no Abbe number.", "Sunlight (AM1.5G) offers 52.4 mA/cm² above the band gap of 0.84 eV, of which a film 500 nm thick on a mirror, with no reflection at its front, absorbs 42.8 by direct transitions. With only the radiative loss of a perfect absorber with that gap, a film's efficiency would be 21.7%.", "Spin–orbit coupling, which is left out, narrows the least direct gap by 0.24 eV, and may move the onsets by as much.", "The onsets share the error of HSE06's gap. In our tests on 27 semiconductors to which it gave under 1 eV, HSE06 missed the measured gap by 0.2 eV on average.", "The remaining notes are on the crystal's structure and ground state.", "Another structure of this formula, one built by analogy with a form of Sb₂OS₂, in space group P-1, whose strongest bonds, judged by their lengths, form layers, lies 118 meV per atom below the crystal.", "Without spin–orbit coupling, a narrow gap in r²SCAN of a compound of Sb, Te, Hg or Tl can be too wide as well as too narrow."]}, "run_times": {"this_property": ["HSE06 single point with band energies (10 atoms, 80 k-points, bands at 6 k-points): 47 s on 16 vCPUs (Intel Xeon).", "r²SCAN single point with independent-particle optics (10 atoms, 160 k-points, 80-point k-mesh for the optics, 113 bands, k·p interpolation between the k-points): 54 s on 4 vCPUs (AMD EPYC).", "r²SCAN single point with independent-particle optics (10 atoms, 160 k-points, 1 k-point for the optics, 16 empty bands): 35 s on 4 vCPUs (AMD EPYC).", "Together these used 18 vCPU-minutes."]}}